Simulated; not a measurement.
{"formula": "BaEuF5", "space_group": "C2/c", "property": "magnetic ground state among collinear orders", "method": {"name": "r²SCAN", "program": "dft", "known_error": "On compounds whose moments are Eu's in our tests, it told rightly whether a magnet has a net moment or is an antiferromagnet in 40 of 65, gave a net moment to 25 of the 51 antiferromagnets, and gave moments to all 6 that have no magnetic order. Its competing phases and elements may have used any of our builds. Put on one zero, their energies agreed within 0.13 meV per atom in nine of ten, but about one magnetic run in fifty ended in another state."}, "notes": ["The moments are spins alone, and a site's is that within a sphere whose radius is about 0.4 of its atom's shortest bond.", "r²SCAN puts Eu's filled 4f levels too high, which narrows the gap of a compound of divalent Eu or closes it, and its volume can be 5% too small. It also binds trivalent Eu too weakly, by about 0.6 eV for each Eu atom beyond its usual error, in our test against measurement.", "Beside the open 4f shell of trivalent Ce, Eu or Yb, the gap in r²SCAN usually opens at the 4f levels, and was 4 to 8 times too narrow in our tests on five oxides."], "caution": "Some of these results are doubtful; see the notes after them.", "structure": {"cell": {"a": 4.465, "b": 16.386, "c": 5.95, "beta": 92.83}, "sites": [["Ba", "4e", 0, 0.1744, 0.25], ["Eu", "4e", 0, 0.4258, 0.25], ["F", "4e", 0, 0.8813, 0.25], ["F", "8f", 0.0128, 0.3139, 0.0086], ["F", "8f", 0.2263, 0.4628, 0.5976]], "relaxed_in": "r²SCAN", "starting_structure": "a calculated one, made by putting other elements into a structure from the Materials Project or the Crystallography Open Database and relaxing it with the learned potential PET-OMat"}, "values": {"magnetic_order": "antiferromagnetic", "kind_of_order_is_decided_in_this_method": false, "net_moment_μB_per_formula_unit": 0.0, "site_moments_μB": {"Eu": [5.9, -5.9]}, "list_of_orders": [{"order": "spins opposed in all of the Eu–Eu pairs at 3.84 Å, none at 4.47 Å and none at 6.81 Å", "energy_meV_per_magnetic_atom": -0.3}, {"order": "the ground state's order (spins opposed in all of the Eu–Eu pairs at 3.84 Å, none at 4.47 Å and all at 6.81 Å)", "energy_meV_per_magnetic_atom": -0.3}, {"order": "spins opposed in half of the Eu–Eu pairs at 3.84 Å, none at 4.47 Å and half at 6.81 Å", "energy_meV_per_magnetic_atom": -0.2}, {"order": "parallel spins", "energy_meV_per_magnetic_atom": 0}, {"order": "spins opposed in all of the Eu–Eu pairs at 3.84 Å, all at 4.47 Å and half at 6.81 Å", "energy_meV_per_magnetic_atom": 0.1}]}, "ground_state": {"method": "r²SCAN", "program": "dft", "energy_above_hull_meV_per_atom": 0}, "notes_on_the_results": {"notes": ["By their coarse meshes of k-points, the list's energies can be several meV off.", "The lowest orders that were compared lie within 1 meV per magnetic atom of each other, so in this method the crystal would order only below about 10 K, if at all, unless other pairs of spins couple more strongly.", "Its Eu has a moment of about 6 μB, which marks it as trivalent, or nearly so. The real trivalent ion has no moment in its ground state, since its orbital moment, which is left out here, cancels its spin. r²SCAN also puts its one empty majority-spin 4f level at or just above the Fermi level, which closes any real gap or makes it far too narrow.", "The magnetic order is undecided, since the lowest states are too close to rank with confidence. One of them has a net moment of 6.0 μB per formula unit, and the values are for another. Spins are opposed in all of the Eu–Eu pairs at 3.84 Å and in none at 4.47 Å. The spins form alternating (001) layers, 3.0 Å apart. The pairs that F bridges at over 140° are Eu–F–Eu at 4.47 Å (144°), all parallel.", "This is the lowest state found from nine collinear starts. The list's distances and energies, per Eu, are from rougher runs with fewer k-points, on the structure relaxed from parallel spins. With the full k-points, and relaxed only where that promised a gain, this state lies 0.3 meV per Eu below parallel spins. Relaxing this order promised next to no gain, so its structure is the one to which the parallel start relaxed. The gap depends on the order: in r²SCAN and on the same k-points, another state, with a net moment of 6.0 μB per formula unit, has a gap that is 0.07 eV narrower. The list leaves out further states, from 0.0 up."]}}